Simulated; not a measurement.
{"formula": "SrCoF4", "space_group": "Ama2", "property": "magnetic ordering temperature, exchange couplings and magnons", "method": {"name": "r²SCAN+U (U = 2.3 eV on Co) fit to collinear orders' energies, with a classical Monte Carlo", "program": "The DFT code and UppASD 6.0.2", "known_error": "On oxides and fluorides with a U it was mostly too low, and came within a quarter of the measured ordering temperature for 7 of 9 in our first test but only 1 of 11 in a second, where it gave 0.1 to 2 times the measured one, and it was far too high for a ferromagnetic iodide."}, "notes": ["The couplings are from the energies of collinear orders, with the relaxed crystal held. 15 runs were made, in cells of up to 48 atoms. The k-meshes have 12 to 24 points.", "The Curie–Weiss temperature is much rougher than an ordering temperature, and can have the wrong sign where couplings compete.", "A coupling's neighbours are the number of such pairs that an atom of its first site has, on average.", "With the same couplings, quantum spins S would have mean-field and Curie–Weiss temperatures (S + 1)/S times as large as these classical ones.", "With a U the couplings and magnons may still be too strong. Classical spins order too low, which can hide that in the temperature.", "The remaining notes are on the crystal's structure and ground state.", "In our tests on five chlorides and bromides, the gap in r²SCAN with a U was up to 1.5 eV too narrow. We have tested no fluoride, whose gap may be several eV too narrow.", "r²SCAN+U can choose the wrong magnetic order, or give one to a crystal that really has none.", "With a U, an order of the d orbitals can distort a crystal far more than it really does."], "caution": "Some of these results are doubtful; see the notes after them.", "structure": {"cell": {"a": 5.553, "b": 14.945, "c": 4.109}, "sites": [["Sr", "4b", 0.25, 0.1683, 0], ["Co", "4b", 0.25, 0.4072, 0.0091], ["F", "4a", 0, 0, 0.5327], ["F", "4b", 0.25, 0.3926, 0.5112], ["F", "8c", 0.0064, 0.1899, 0.5018]], "relaxed_in": "r²SCAN+U (U = 2.3 eV on Co)", "starting_structure": "a calculated one from the Alexandria database"}, "values": {"neel_temperature_K": 54, "mean_field_temperature_K": 136, "curie_weiss_temperature_K": -142, "model_keeps_the_order": true, "magnon_bandwidth_meV": 23, "fastest_magnon_speed_km_per_s": 9.6, "mean_spins_with_what_they_induce_μB": {"Co": 3.0}, "chief_couplings": [{"pair": "Co–Co", "distance_Å": 3.92, "neighbours": 2, "spins": "opposed", "J_meV": -10.4}, {"pair": "Co–Co", "distance_Å": 4.11, "neighbours": 1, "spins": "opposed", "J_meV": -7.6}, {"pair": "Co–Co", "distance_Å": 4.11, "neighbours": 1, "spins": "opposed", "J_meV": -7.5}, {"pair": "Co–Co", "distance_Å": 5.55, "neighbours": 1, "spins": "parallel", "J_meV": -0.19}, {"pair": "Co–Co", "distance_Å": 5.55, "neighbours": 1, "spins": "parallel", "J_meV": -0.18}, {"pair": "Co–Co", "distance_Å": 5.68, "neighbours": 2, "spins": "parallel", "J_meV": -0.11}, {"pair": "Co–Co", "distance_Å": 5.68, "neighbours": 2, "spins": "parallel", "J_meV": -0.07}]}, "ground_state": {"method": "r²SCAN+U", "program": "dft", "energy_above_hull_meV_per_atom": 70, "magnetic_order": "antiferromagnetic"}, "notes_on_the_results": {"notes": ["They are fitted to E = −Σ J e·e over pairs of unit vectors, so a positive J favours parallel spins. There are 8 couplings, out to 5.8 Å, which take in those of longer bonds. Of the couplings, 1 is too small to tell from none, and taken as none. The fit has no separate term for one bond within that reach, at 5.83 Å, so its coupling is either missing or taken in by others. The fit misses the energies by 0.01 meV per spin, where those energies span 36 meV per spin.", "All of one atom's couplings add up to: Co +35.2 meV. In such a sum each counts as positive where it favours this order. In the model, parallel spins lie 36 meV per spin above this order, with the structure held.", "In the model this order is stable against every small turn, so no spiral, canting or other order lies lower.", "In one direction its order has next to no stiffness, since its layers or chains are hardly coupled or since couplings cancel, and a lone layer or chain of such spins never quite orders. So the Monte Carlo's figure is only an estimate: the temperature at which the order spreads across the finite sample that was simulated, or across one of its layers. Whether and where the real crystal orders would depend on its anisotropy and on quantum fluctuations, which are left out.", "The magnons are from linear spin-wave theory without anisotropy. The long waves' speed in the slowest direction couldn't be settled.", "The remaining notes are on the crystal's structure and ground state.", "The crystal's relaxation began in space group Cmcm with 12 atoms in the primitive cell, and didn't keep that symmetry.", "Another structure of this formula, one built by analogy with a form of BaCoF₄, in space group Cmc2_1, lies 42 meV per atom below the crystal."]}, "run_times": {"this_property": ["r²SCAN+U single point, 4 runs (24 atoms, 24 k-points, spin-polarised): 30 to 51 s each on 4 vCPUs (Intel Xeon), summing to 2.6 min.", "r²SCAN+U single point, 11 runs (48 atoms, spin-polarised): from 10 s (12 k-points) to 41 s (16 k-points) on 16 vCPUs, summing to 4.5 min.", "UppASD, classical Heisenberg Monte Carlo temperature scan with the model's ground state and spin waves (4 spins and 20 couplings per cell, supercells of some thousands of spins): 42 s on 16 vCPUs (AMD EPYC).", "Together these used 94 vCPU-minutes."]}}